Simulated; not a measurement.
{"material": "amorphous Ta₇₆Ti₁₄Ge₁₀ oxide", "family": "optical oxide films and glasses", "design": {"base": "Ta", "second": "Ge", "second_percent": 10, "third": "Ti", "third_percent": 14, "fourth": null, "fourth_percent": 0}, "nominal_atomic_percent": {"Ge": 2.96, "O": 70.41, "Ta": 22.49, "Ti": 4.14}, "method": "One cell of this glass, which learned potentials quenched from the melt and DFT then relaxed. One cell's values scatter about the glass's. Springs kept the hot anions from pairing. So fast a quench leaves more disorder than a real glass has, and the composition may really crystallise or unmix. VASP then calculated the cells in r²SCAN+rVV10 at one k-point, without spin. A cell counts as relaxed if no force is over 0.15 eV/Å. A learned potential proposes how the ions follow a strain or a field, and directions in which it slides are pinned. That can leave one cell's modulus a fifth too high. The moduli are Voigt's averages, an upper bound. Neighbours are counted within 1.32 times the cation's usual distance to its three nearest anions, and their means are over the cations. The mean bond length averages each kind of bond's median. The formation energy is from the elements' crystals and molecules, whose runs had their own cutoff and k-meshes, with no correction. The electrons' responses are plain r²SCAN's. The spectrum is of independent electrons on a finer mesh, with the empty bands raised by HSE06's shift. Tauc's line is fitted where α is 30,000 to 200,000 per cm, and no gap is given where it ends well below the cells' lowest transitions. The index is at 633 nm, from ε∞ in a finite field, with that spectrum's dispersion.", "check_against_measurements": {"summary": "Against measurements on dense films and bulk glasses of oxides and oxynitrides, this method's mean error, and its root-mean-square error in a change, were: density 1% low and 5% (45 cases); Young's modulus 18% low and 21% (29 cases); index 1% high and 3% (34 cases); dielectric constant κ 3% low and 37% (76 cases); Tauc gap 13% low and 23% (31 cases, and 1 with no value). Over amorphous materials of all sorts, they were 1% high and 2% for 50 bond lengths, and 1% high and 13% for 53 coordination numbers. No formation energy or thermal conductivity was compared.", "properties": {"density": {"bar": "met", "least_change_taken_as_resolved": "12%"}, "Young's modulus": {"bar": "missed, with an error in a change of 21% (23% among films), against a bar of 11% and 64% for predicting no change", "least_change_taken_as_resolved": "26%"}, "refractive index": {"bar": "missed, with an error in a change of 4.1% among films, against a bar of 3.5% and 19% for predicting no change", "least_change_taken_as_resolved": "7%"}, "dielectric constant κ": {"bar": "missed, with an error in a change of 37% (45% among films), against a bar of 15% and 90% for predicting no change", "least_change_taken_as_resolved": "57%"}, "Tauc gap": {"bar": "missed, with an error in a change of 23%, against a bar of 9% and 39% for predicting no change", "least_change_taken_as_resolved": "26%"}, "mean bond length": {"bar": "missed, with an error in a change of 2.7% among films, against a bar of 2% and 22% for predicting no change", "least_change_taken_as_resolved": "4%"}, "mean coordination number": {"bar": "missed, with an error in a change of 13% (15% among films), against a bar of 10% and 69% for predicting no change", "least_change_taken_as_resolved": "17%"}}}, "atoms_in_the_cell": {"Ge": 3, "O": 69, "Ta": 22, "Ti": 4}, "density_g_per_cm3": 7.121, "youngs_modulus_gpa": 112.515, "mean_coordination": 5.655, "mean_bond_length_angstrom": 1.949, "formation_energy_ev_per_atom": -2.931, "static_dielectric_constant": 21.878, "refractive_index": 2.154, "tauc_gap_ev": 4.284, "bulk_modulus_gpa": 84.568, "shear_modulus_gpa": 44.011, "electronic_dielectric_constant": 4.441, "hse06_gap_between_levels_at_gamma_ev": 4.434, "failures": [], "structure_from_the_learned_potential": {"cubic_cell_side_angstrom": 10.953, "positions_angstrom": {"Ge": [[0.952, 5.383, 10.609], [4.268, 3.419, 7.667], [4.927, 9.706, 4.706]], "O": [[4.267, 10.818, 8.19], [9.729, 2.223, 1.142], [1.595, 5.741, 1.271], [3.718, 0.109, 4.148], [9.16, 7.227, 1.933], [1.693, 6.333, 6.625], [6.464, 9.04, 10.78], [5.914, 4.696, 2.837], [7.275, 6.536, 4.161], [10.493, 7.145, 7.831], [1.012, 1.263, 9.804], [10.586, 6.545, 10.613], [10.108, 10.114, 7.306], [9.14, 0.225, 3.667], [4.009, 7.699, 0.078], [0.557, 3.751, 10.455], [9.523, 4.642, 6.799], [3.568, 4.116, 6.193], [7.084, 9.732, 8.361], [5.501, 9.311, 3.106], [2.08, 1.839, 4.665], [6.107, 6.47, 9.817], [2.23, 5.93, 9.534], [5.397, 2.156, 7.281], [2.801, 2.73, 8.295], [1.672, 8.747, 7.67], [5.031, 4.599, 8.736], [8.247, 9.496, 5.345], [8.89, 9.679, 0.947], [4.95, 10.786, 1.027], [8.96, 8.574, 9.68], [9.986, 1.86, 5.658], [0.707, 4.688, 5.156], [6.464, 0.851, 9.549], [3.045, 3.955, 3.427], [3.876, 6.389, 2.534], [7.606, 3.401, 5.4], [9.534, 7.067, 5.296], [3.023, 9.051, 2.001], [0.363, 9.249, 10.236], [7.652, 5.254, 0.631], [8.84, 3.606, 10.299], [7.353, 7.205, 7.267], [5.7, 8.319, 5.545], [4.087, 1.722, 10.149], [9.313, 0.574, 9.938], [2.477, 0.839, 1.995], [1.943, 0.48, 7.209], [6.27, 7.324, 1.689], [5.206, 2.314, 4.157], [7.598, 2.06, 2.559], [2.676, 10.447, 10.442], [7.395, 0.552, 0.79], [8.006, 0.943, 6.824], [0.398, 10.439, 5.021], [6.542, 3.166, 0.168], [7.47, 3.509, 8.164], [0.03, 0.03, 1.545], [3.247, 9.318, 5.595], [3.755, 6.59, 5.326], [8.374, 4.391, 2.812], [10.084, 2.506, 8.274], [5.745, 10.836, 5.769], [8.359, 6.022, 9.164], [4.454, 2.602, 1.718], [1.606, 6.792, 3.926], [4.204, 4.938, 0.281], [4.152, 7.31, 8.133], [0.703, 8.441, 1.586]], "Ta": [[3.061, 7.679, 6.71], [7.204, 4.624, 9.643], [6.823, 3.23, 3.78], [5.957, 0.335, 7.584], [5.527, 1.486, 0.292], [3.49, 1.866, 3.299], [8.806, 2.805, 6.924], [9.141, 0.508, 1.842], [7.619, 6.215, 2.31], [4.112, 6.241, 9.833], [9.461, 0.045, 5.63], [2.527, 5.12, 5.001], [2.685, 0.95, 9.013], [10.622, 5.978, 6.256], [2.072, 0.104, 5.437], [2.204, 7.206, 2.278], [5.162, 8.863, 1.24], [10.913, 8.856, 8.4], [7.84, 10.417, 10.113], [7.519, 7.795, 5.528], [10.076, 8.157, 0.507], [1.757, 10.3, 1.068]], "Ti": [[10.395, 2.29, 10.02], [8.244, 3.43, 1.131], [4.273, 4.635, 2.038], [7.377, 7.589, 9.035]]}}, "structure_relaxed_by_dft": {"cubic_cell_side_angstrom": 10.861, "positions_angstrom": {"Ge": [[0.978, 5.283, 10.522], [4.176, 3.353, 7.618], [4.812, 9.72, 4.66]], "O": [[4.243, 10.712, 7.999], [9.668, 2.211, 1.229], [1.674, 5.707, 1.239], [3.639, 0.198, 4.052], [9.164, 7.15, 2.031], [1.729, 6.374, 6.459], [6.313, 9.043, 10.636], [5.883, 4.708, 2.76], [7.003, 6.557, 4.127], [10.48, 7.091, 7.803], [1.13, 0.981, 10.112], [10.521, 6.451, 10.55], [10.049, 9.988, 7.243], [8.915, 0.208, 3.692], [3.958, 7.609, 0.03], [0.68, 3.616, 10.437], [9.569, 4.592, 6.896], [3.418, 4.023, 6.158], [7.061, 9.607, 8.226], [5.421, 9.11, 3.151], [1.947, 1.882, 4.528], [6.089, 6.367, 9.783], [2.203, 5.809, 9.368], [5.363, 2.159, 7.194], [2.743, 2.619, 8.282], [1.802, 8.669, 7.62], [5.001, 4.547, 8.632], [8.066, 9.383, 5.394], [8.726, 9.547, 0.987], [4.938, 10.744, 1.168], [8.888, 8.481, 9.636], [9.968, 1.803, 5.642], [0.601, 4.706, 5.027], [6.428, 0.832, 9.437], [2.966, 3.994, 3.315], [3.954, 6.509, 2.426], [7.601, 3.353, 5.405], [9.266, 6.974, 5.338], [2.989, 9.08, 1.869], [0.377, 9.212, 10.184], [7.692, 5.238, 0.636], [8.862, 3.568, 10.255], [7.084, 6.976, 7.215], [5.384, 8.326, 5.728], [4.085, 1.622, 10.048], [9.281, 0.544, 9.96], [2.417, 0.917, 1.827], [1.815, 0.472, 7.149], [6.328, 7.36, 1.584], [5.075, 2.414, 4.125], [7.449, 2.068, 2.545], [2.866, 10.137, 10.222], [7.323, 0.577, 0.764], [7.96, 0.934, 6.817], [0.326, 10.295, 4.914], [6.536, 3.174, 0.135], [7.467, 3.422, 8.134], [10.822, 10.857, 1.609], [3.109, 9.314, 5.445], [3.816, 6.427, 5.195], [8.32, 4.375, 2.863], [10.117, 2.366, 8.277], [5.748, 10.848, 5.614], [8.337, 5.967, 9.069], [4.447, 2.634, 1.658], [1.648, 6.792, 3.859], [4.185, 4.886, 0.238], [4.2, 7.241, 8.027], [0.701, 8.416, 1.54]], "Ta": [[3.221, 7.65, 6.523], [7.16, 4.558, 9.579], [6.738, 3.249, 3.798], [5.98, 0.357, 7.469], [5.497, 1.494, 0.343], [3.381, 1.91, 3.179], [8.846, 2.788, 6.907], [9.01, 0.482, 1.859], [7.561, 6.192, 2.314], [4.068, 6.176, 9.676], [9.344, 0.0, 5.6], [2.455, 5.07, 4.937], [2.724, 0.787, 8.933], [10.527, 5.979, 6.193], [1.954, 0.159, 5.347], [2.213, 7.243, 2.204], [5.044, 8.799, 1.244], [0.099, 8.791, 8.324], [7.762, 10.289, 10.016], [7.257, 7.724, 5.548], [9.957, 8.061, 0.529], [1.66, 10.325, 0.813]], "Ti": [[10.357, 2.202, 10.039], [8.219, 3.42, 1.172], [4.22, 4.715, 1.993], [7.318, 7.476, 8.956]]}}, "run_times": ["melt and quench on the learned potential PET-MAD-S 1.6 (with VASP's single points, to correct its pressure), 6 runs (98 atoms): 8,061 to 12,306 s each on 4 vCPUs (AMD EPYC).", "r²SCAN+rVV10 relaxation in VASP, 6 runs (98 atoms): 670 to 5,166 s each on 16 vCPUs (AMD EPYC, Intel Xeon).", "r²SCAN response to a field in VASP, 4 runs (98 atoms): 1,367 to 2,486 s each on 16 vCPUs (AMD EPYC, Intel Xeon).", "r²SCAN+rVV10 force constants in VASP, 4 runs (98 atoms): 969 to 2,030 s each on 16 vCPUs (AMD EPYC, Intel Xeon).", "r²SCAN+rVV10 elastic constants in VASP, 6 runs (98 atoms): 2,000 to 2,940 s each on 16 vCPUs (AMD EPYC, Intel Xeon).", "HSE06 levels in VASP, 4 runs (98 atoms): 221 to 296 s each on 16 vCPUs (AMD EPYC, Intel Xeon).", "r²SCAN optical spectrum in VASP, 4 runs (98 atoms): 527 to 928 s each on 16 vCPUs (AMD EPYC, Intel Xeon)."]}